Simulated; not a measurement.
{"formula": "SrMo2O2(P2O7)2", "space_group": "P2_1/c", "property": "a calculation that gave no result", "of": {"calculation": "a slab", "settings": {"faces": 3, "most_electrons": 3000, "hybrid_electrons": 1650, "states": true, "thickness": 12, "hybrid": true}, "face": "(1 1 0)"}, "method": {"name": "a slab, for the crystal as relaxed in r²SCAN+U (U = 2.7 eV on Mo)", "program": "dft"}, "notes": ["The remaining notes are on the crystal's structure and ground state.", "The gap in r²SCAN+U may be too narrow, but a U on Mo or W can also open a gap in a crystal that is really a metal.", "r²SCAN+U can choose the wrong magnetic order, or give one to a crystal that really has none.", "A U can give moments to a compound with one d electron that really has none, as it does the metal SrVO₃, and VO₂, whose ions really pair."], "caution": "Some of these results are doubtful; see the notes after them.", "structure": {"cell": {"a": 7.956, "b": 7.76, "c": 12.309, "beta": 129.27}, "sites": [["Sr", "2a", 0, 0, 0], ["Mo", "4e", 0.3909, 0.2187, 0.8373], ["P", "4e", 0.038, 0.615, 0.2138], ["P", "4e", 0.3456, 0.0981, 0.5638], ["O", "4e", 0.0823, 0.1506, 0.2284], ["O", "4e", 0.0988, 0.7308, 0.6743], ["O", "4e", 0.1372, 0.0048, 0.4312], ["O", "4e", 0.2206, 0.0124, 0.8118], ["O", "4e", 0.2773, 0.2046, 0.6349], ["O", "4e", 0.369, 0.6214, 0.585], ["O", "4e", 0.4289, 0.2202, 0.5106], ["O", "4e", 0.4953, 0.0406, 0.3385]], "relaxed_in": "r²SCAN+U (U = 2.7 eV on Mo)", "starting_structure": "a calculated one from the Materials Project"}, "ground_state": {"method": "r²SCAN+U", "program": "dft", "energy_above_hull_meV_per_atom": 0, "magnetic_order": "antiferromagnetic"}, "notes_on_the_results": {"notes": ["Those differ slightly, which adds to the error of any difference between the runs, and can by itself fail a check.", "The slab of (1 1 0) gave no values. A run needed more time or memory than it was given."]}, "run_times": {"this_calculation": ["The learned potential PET-OMat, first guess at the structure, which DFT may not use (46 atoms): 13 s on 4 vCPUs (AMD EPYC).", "The learned potential PET-OMat, screening and relaxations of candidate slabs, 6 runs: from 8 s (at most 96 atoms) to 21 min (at most 200 atoms, 8 faces) on 16 vCPUs (AMD EPYC), summing to 46 min.", "r²SCAN+U relaxation in a fixed cell, 6 runs (spin-polarised): from 71 s (46 atoms, 24 k-points, 7 steps) to 9.6 min (138 atoms, 9 k-points, cell with vacuum, 9 steps) on 16 vCPUs (AMD EPYC), summing to 26 min.", "r²SCAN+U single point, 11 runs (spin-polarised): from 29 s (46 atoms, 3×3×3 k-mesh) to 7.7 min (46 atoms, 378 k-points) on 16 vCPUs (AMD EPYC), summing to 20 min.", "r²SCAN+U single point (138 atoms, 42 k-points, spin-polarised, cell with vacuum): 26 min on 32 vCPUs (AMD EPYC).", "r²SCAN+U single point with band energies, 3 runs (spin-polarised): from 25 s (46 atoms, 18 k-points, bands at 1 k-point) to 8.7 min (138 atoms, 9 k-points, bands at 20 k-points, cell with vacuum) on 16 vCPUs, summing to 15 min.", "HSE06 single point with band energies (46 atoms, 18 k-points, bands at 3 k-points, spin-polarised): 1.9 min on 32 vCPUs (AMD EPYC).", "HSE06 single point, 2 runs (92 atoms, spin-polarised, cell with vacuum): 19 min (2 k-points) and 69 min (4 k-points) on 32 vCPUs (AMD EPYC).", "r²SCAN+U single point, 2 runs (spin-polarised, cell with vacuum): 28 min (138 atoms, 9 k-points) and 54 min (230 atoms, 4 k-points) on 32 vCPUs.", "r²SCAN+U single point, out of memory (230 atoms, 25 k-points, spin-polarised, cell with vacuum): 43 s on 32 vCPUs (Intel Xeon).", "Together these used 134 vCPU-hours."]}}